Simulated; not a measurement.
{"material": "amorphous Ge₃₀Ga₂₅Sn₂₅W₂₀ oxide", "nominal_atomic_percent": {"Ga": 8.13, "Ge": 9.76, "O": 67.48, "Sn": 8.13, "W": 6.5}, "how_its_cells_were_made": "The learned potential PET-MAD-S 1.6 cooled 6 melts of about 99 atoms (starting temperature 3400 to 3900 K) at 75 to 85 K/ps, with its pressure corrected to DFT's, to 45% of their starting temperature, and then to 300 K in a few ps. VASP, in r²SCAN+rVV10 without spin, then relaxed each glass's atoms and volume at 0 K. Springs kept the hot anions from pairing. So fast a quench leaves more disorder than a real glass has, and the composition may really crystallise or unmix.", "cell": "Number 2 of 6. One cell's values scatter about the glass's.", "atoms_in_the_cell": {"Ga": 8, "Ge": 10, "O": 66, "Sn": 8, "W": 6}, "structure": {"method": "A learned potential's quench, last relaxed in r²SCAN+rVV10 by our DFT code.", "cubic_cell_side_angstrom": 10.906, "positions_angstrom": {"Ga": [[5.69, 9.19, 3.12], [9.35, 1.74, 8.24], [3.76, 1.94, 2.21], [3.43, 5.32, 5.09], [2.03, 8.89, 9.1], [4.81, 6.57, 9.28], [5.05, 0.51, 4.87], [2.59, 0.02, 7.0]], "Ge": [[2.16, 1.03, 10.2], [7.9, 6.23, 9.8], [2.2, 5.69, 9.72], [1.74, 7.74, 6.08], [5.25, 0.16, 0.39], [2.88, 4.87, 1.93], [8.13, 4.17, 2.87], [8.09, 5.36, 6.73], [8.05, 9.11, 0.92], [5.59, 5.96, 2.82]], "O": [[7.71, 6.83, 5.93], [8.81, 5.12, 10.81], [7.15, 2.97, 3.73], [8.91, 1.76, 10.28], [9.74, 4.24, 3.43], [9.58, 8.6, 1.79], [9.96, 3.43, 8.89], [5.6, 10.87, 9.51], [6.13, 1.58, 5.98], [1.2, 3.85, 5.51], [2.11, 10.86, 8.78], [9.87, 10.85, 8.24], [2.54, 3.21, 1.68], [10.27, 1.88, 6.54], [9.69, 4.7, 6.24], [6.75, 10.15, 7.11], [1.04, 8.68, 4.76], [4.67, 9.81, 1.52], [7.32, 5.69, 2.63], [8.87, 5.91, 8.28], [5.03, 7.42, 10.85], [6.08, 8.57, 5.01], [9.23, 0.85, 2.32], [10.78, 3.11, 1.02], [2.24, 1.99, 6.9], [8.44, 8.5, 7.76], [2.21, 8.34, 2.46], [0.46, 6.53, 6.35], [2.07, 2.65, 9.55], [10.49, 6.81, 3.61], [7.52, 1.6, 8.13], [2.43, 6.04, 0.68], [0.69, 0.66, 0.15], [0.3, 10.24, 3.05], [6.47, 10.89, 3.68], [0.31, 2.0, 3.88], [1.69, 0.29, 5.33], [9.17, 10.01, 10.64], [4.74, 7.46, 2.82], [3.82, 4.87, 9.46], [8.2, 7.9, 10.3], [4.12, 9.95, 4.2], [2.11, 9.04, 7.19], [5.53, 1.63, 1.51], [6.96, 4.12, 6.59], [2.89, 7.18, 9.0], [4.65, 4.85, 1.85], [9.04, 9.06, 4.52], [4.4, 2.14, 4.04], [3.67, 1.04, 0.17], [4.87, 2.26, 8.34], [2.51, 9.29, 10.75], [7.06, 8.39, 2.12], [0.44, 5.75, 9.81], [5.54, 7.66, 7.66], [7.07, 10.72, 0.81], [3.23, 6.95, 5.77], [2.32, 0.78, 2.54], [6.43, 5.64, 9.2], [4.03, 4.02, 6.29], [2.24, 5.28, 3.59], [8.05, 3.18, 1.36], [4.4, 0.08, 6.76], [5.22, 5.23, 4.42], [0.14, 8.45, 9.03], [1.85, 4.84, 7.93]], "Sn": [[7.34, 1.23, 2.38], [10.8, 5.13, 7.98], [3.22, 3.38, 8.09], [3.54, 8.12, 1.03], [0.28, 1.13, 2.01], [0.07, 5.24, 4.63], [2.27, 9.96, 3.57], [5.69, 3.37, 5.21]], "W": [[9.49, 9.29, 9.02], [5.9, 0.84, 7.88], [10.29, 8.63, 3.45], [0.85, 2.01, 5.57], [9.4, 3.33, 10.87], [6.76, 8.37, 6.61]]}}, "density": {"method": "The volume that VASP's r²SCAN+rVV10 gave after the learned potential's quench.", "known_error": "It was 4% from the measured density (root mean square) in 45 oxide glasses and dense films.", "g_per_cm3": 5.62}, "thermal_conductivity": {"method": "Calculated by the harmonic theory of Allen and Feldman, in r²SCAN+rVV10 without spin, by our plane-wave PAW DFT code. That relaxed the cell's atoms again at its volume, to 0.003 eV/Å, and found its force constants by perturbation theory, at 500 eV and Γ. They were interpolated to 4×4×4 wavevectors, with the long-ranged forces of the Born charges. A mode's diffusivity sums its couplings to the others by the heat flux, and we gave that sum's delta function a Gaussian's standard deviation of 1.1 meV, which is four spacings of the lower half of the modes. The modes have Bose–Einstein statistics, and the structure is frozen at every temperature. Anharmonicity, the long free paths of sound waves, any electrons' heat and a film's interfaces are left out.", "known_error": "It usually reads low, and it failed its check on films. For about 55 bulk oxide glasses at room temperature, it gave a median 0.8 of the measured value, and 0.65 to 1.1 for eight in ten. About a quarter of those were measured as diffusivities, which we multiplied by our own heat capacities. For 19 oxide and nitride films the median was 0.8 too, but that range was 0.5 to 1.6, and it predicted the changes between one laboratory's films no better than assuming none. In–Zn and In–Ga–Zn oxides read 0.45 to 0.75, and no oxide of Hf or Zr could be checked. Other temperatures are nearly unchecked, and the cold values can be much lower still, as Si₃N₄'s was at 100 K.", "at_300_k_w_per_m_k": 0.698, "along_x_y_and_z_at_300_k_w_per_m_k": [0.658, 0.683, 0.753], "by_temperature_w_per_m_k": {"100 K": 0.398, "150 K": 0.521, "200 K": 0.601, "250 K": 0.657, "300 K": 0.698, "400 K": 0.751, "500 K": 0.783, "600 K": 0.802}}, "dielectric_response": {"method": "Perturbation theory in r²SCAN+rVV10 by our DFT code, on a shifted 2×2×2 mesh, with the ions' part from the harmonic modes at Γ. One soft mode can dominate that part in a cell.", "known_error": "These weren't themselves checked against measurements. In 356 oxide cells both constants were a median 2% above those of a method in VASP, whose static constant erred by about 25% against measured oxides. That one was 1.6 to 1.8 times too high for five of nine films with much La or Zr, and only 0.4 to 0.6 of the four highest measured constants, those of Nb₂O₅, SrTa₂O₆, LaLuO₃ and a bismuth borate.", "electronic_dielectric_constant": 3.71, "static_dielectric_constant": 11.3, "mean_born_charges_e": {"Ga": 3.25, "Ge": 3.64, "O": -1.97, "Sn": 4.3, "W": 5.56}}, "run_times": ["r²SCAN+rVV10 relaxation, perturbation theory with a field and Allen–Feldman sums in our DFT code (98 atoms): 597 s on 16 vCPUs (AMD EPYC)."]}